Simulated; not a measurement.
{"formula": "Zr(HPO3)2", "space_group": "P-3", "property": "refractive index and optical absorption", "method": {"name": "r²SCAN+rVV10 by independent particles, moved to HSE06's gap, without excitons, local fields, phonons or spin–orbit coupling", "program": "dft", "known_error": "In our tests on 54 crystals with direct gaps over 1.2 eV, it missed the refractive index measured below the gap by 3% on average, while Abbe numbers were about a quarter too high, and absorption near the edge was often only half the measured."}, "notes": ["Local fields would lower the index and the absorption most for light polarised perpendicular to its layers. In our tests on four layered semiconductors, that index less the one within the layers was 0.2 to 0.6 too high, so a large birefringence may be half the real one, and a small one many times too small or of the wrong sign.", "The onsets share the error of HSE06's gap. In our tests on 19 crystals other than halides to which it gave over 6 eV, HSE06 missed the measured gap, mostly an edge of absorption, by 0.65 eV on average, and was usually too narrow.", "The remaining notes are on the crystal's structure and ground state.", "The gap in r²SCAN+rVV10 is typically 20 to 30% too narrow, by our tests."], "values": {"refractive_index_at_long_wavelengths": 1.7, "electronic_permittivity": 2.9, "refractive_index_at_589_nm": 1.72, "refractive_index_at_589_nm_by_polarisation": {"across c": 1.75, "along c": 1.68}, "birefringence_at_long_wavelengths": 0.066, "birefringence_at_589_nm": 0.069, "abbe_number": 49, "onset_of_direct_absorption_at_1_per_μm_eV": 6.6, "onset_above_band_gap_eV": 0.38, "onset_of_direct_absorption_at_10_per_μm_eV": 6.87, "direct_absorption_at_589_nm_per_μm": 0, "efficiency_of_an_ideal_solar_cell_0.5_μm_thick_by_direct_absorption_percent": 0.0}, "structure": {"cell": {"a": 5.433, "c": 5.295}, "sites": [["Zr", "1a", 0, 0, 0], ["H", "2d", "1/3", "2/3", 0.4294], ["P", "2d", "1/3", "2/3", 0.6927], ["O", "6g", 0.1452, 0.3597, 0.7771]], "relaxed_in": "r²SCAN+rVV10", "starting_structure": "a calculated one from the Materials Project"}, "ground_state": {"method": "r²SCAN+rVV10", "program": "dft", "energy_above_hull_meV_per_atom": 0, "magnetic_order": "none"}, "notes_on_the_results": {"notes": ["Every transition is moved up by 1.21 eV, which makes the least direct gap 6.22 eV, as in HSE06. That is also its band gap.", "The transition across r²SCAN+rVV10's least direct gap, at Γ, is forbidden or nearly so: its Kane energy 2|p|²/m is under 0.01 eV. The first transition at that point whose mean Kane energy is 1 eV or more lies 0.68 eV higher.", "Direct absorption that is under 1 per μm, but can still matter in a thick piece, begins at the least direct gap of 6.22 eV.", "Some polarisation reaches 1 per μm at 6.59 eV, and at 6.68 eV all of them do, a spread of 0.09 eV. By axis, it is first reached at 6.59 eV across c and 6.68 eV along c.", "Up to 13 eV, the mean ε₂, smoothed, has peaks of 2.9 at 7.1 eV, 4.5 at 7.7 eV, 3.5 at 10.4 eV and 3.1 at 11.3 eV."]}, "run_times": {"this_property": ["HSE06 single point (11 atoms, 4×4×4 k-mesh): 8 s on 16 vCPUs (AMD EPYC).", "r²SCAN+rVV10 single point with independent-particle optics, 2 runs (11 atoms, 150 k-points): 11 s (1 k-point for the optics, 26 empty bands) and 4.9 min (36 empty bands) on 4 vCPUs (AMD EPYC).", "Together these used 23 vCPU-minutes."]}}